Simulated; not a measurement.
{"formula": "C10H10O5Pb", "space_group": "P-1", "property": "spin–orbit splittings at the band edges", "method": {"name": "r²SCAN with spin–orbit coupling", "program": "dft", "known_error": "In our tests on 11 semiconductors with no atom heavier than tellurium, r²SCAN's split-off energies were typically 5% under the measured ones (in Carrier and Wei, arXiv:cond-mat/0403409), while its gaps are usually too narrow, and its spin splittings have had only one test against measurement (Sakano et al., arXiv:1205.3005)."}, "notes": ["The bands, and so the gap, were made self-consistent with spin–orbit coupling, with no atom moved.", "The crystal has an inversion, which with time reversal keeps every level twofold, so no band's spins are split.", "Coordinates of k are in the reciprocal axes of the conventional cell.", "The remaining notes are on the crystal's structure and ground state.", "The gap in r²SCAN+rVV10 is typically 20 to 30% too narrow, by our tests."], "caution": "The crystal's structure or ground state is in some doubt; see the notes after the results.", "values": {"r²SCAN_gap_without_the_coupling_eV": 3.82, "r²SCAN_gap_with_the_coupling_eV": 3.8, "valence_top_at": "Γ", "conduction_bottom_at": "zone-boundary point k = (0, 0.5, 0.5)", "valence_spin_splitting_meV": 0, "valence_spin_splitting_coefficient_α_eV_Å": 0, "conduction_spin_splitting_meV": 0, "conduction_spin_splitting_coefficient_α_eV_Å": 0}, "structure": {"cell": {"a": 7.162, "b": 7.902, "c": 9.472, "alpha": 83.57, "beta": 76.52, "gamma": 73.03}, "sites": [["Pb", "2i", 0.2386, 0.1236, 0.4024], ["H", "2i", 0.1034, 0.0383, 0.0331], ["H", "2i", 0.0878, 0.3179, 0.7203], ["H", "2i", 0.2328, 0.575, 0.1605], ["H", "2i", 0.2719, 0.7993, 0.8801], ["H", "2i", 0.2755, 0.3915, 0.7597], ["H", "2i", 0.273, 0.7374, 0.3935], ["H", "2i", 0.3332, 0.6577, 0.7384], ["H", "2i", 0.4233, 0.1042, -0.0803], ["H", "2i", 0.4922, 0.3694, -0.0131], ["H", "2i", 0.4823, 0.7444, 0.4078], ["C", "2i", -0.0172, 0.5709, 0.8134], ["C", "2i", 0.0199, 0.7245, 0.8488], ["C", "2i", 0.1307, 0.1582, 0.0584], ["C", "2i", 0.138, 0.4365, 0.7184], ["C", "2i", 0.2044, 0.4581, 0.1294], ["C", "2i", 0.1979, 0.4923, 0.5591], ["C", "2i", 0.2152, 0.7682, 0.7912], ["C", "2i", 0.2087, 0.9247, 0.6814], ["C", "2i", 0.3129, 0.1917, -0.0022], ["C", "2i", 0.3504, 0.3423, 0.0345], ["O", "2i", 0.0522, -0.0005, 0.6338], ["O", "2i", 0.1075, 0.6408, 0.5101], ["O", "2i", 0.3407, 0.3817, 0.4835], ["O", "2i", 0.3773, 0.7984, 0.3525], ["O", "2i", 0.3645, 0.9753, 0.6367]], "relaxed_in": "r²SCAN+rVV10", "starting_structure": "a measured one from the Crystallography Open Database"}, "ground_state": {"method": "r²SCAN+rVV10", "program": "dft", "energy_above_hull_meV_per_atom": 117, "magnetic_order": "none"}, "notes_on_the_results": {"notes": ["Without the coupling, neither edge is a threefold level that lies clear of the other bands, so no split-off energy is given.", "The remaining notes are on the crystal's structure and ground state.", "The crystal's relaxation moved far from the starting structure.", "Its volume ends 8% smaller and its cell's c ends 10% shorter than in the measured structure from which it began. The calculation leaves out thermal and zero-point expansion."]}, "run_times": {"this_property": ["r²SCAN single point, 2 runs (52 atoms): 8 s (24 k-points) and 25 s (90 k-points) on 16 vCPUs (AMD EPYC).", "r²SCAN single point with band energies, 2 runs (52 atoms, 24 k-points): 17 s (bands at 44 k-points) and 30 s (bands at 107 k-points) on 16 vCPUs (AMD EPYC).", "r²SCAN+SOC single point with band energies (52 atoms, 24 k-points, with a search for the band edges over many further k-points): 37 s on 16 vCPUs (AMD EPYC).", "Together these used 31 vCPU-minutes."]}}